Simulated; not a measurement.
{"formula": "Cs3Sr2UO6", "space_group": "C2/m", "property": "Bader charges", "method": {"name": "r²SCAN+U (U = 1 eV on uranium), with Bader's analysis of the density", "program": "our DFT code", "known_error": "In our tests on over 100 crystals, our DFT code's and VASP's mean charges of an element differed by 0.01 e in the median, and by about 0.3 e at most, in perchlorates, where our DFT code's match a calculation with all the electrons."}, "notes": ["A Bader charge is not an oxidation state: in a salt it's usually smaller, and in an alloy it also counts how the atoms share the space.", "Our own script averages the atoms' charges, and gives any maximum of the density on a bond between two like atoms of a non-metal or metalloid to those atoms.", "The values leave out spin–orbit coupling.", "The remaining notes are on the crystal's structure and ground state.", "The ground state's moments on uranium are the spins alone, without the orbital moments that spin–orbit coupling brings. The real moments on uranium, and their order, may be quite different, or they may vanish.", "In our tests on UO₂, CeO₂ and CeF₃, the gap in r²SCAN+U was about 1 to 3 eV too narrow (against the measured gaps in Chen and Kaltsoyannis, J. Phys. Chem. C 126, 11426, 2022; Lukens et al., Chemical Science, 2023; and Itoh et al., Journal of Luminescence, 2009).", "With spin–orbit coupling a gap in r²SCAN+U is usually too narrow, so it needn't be nearer the real one than the gap without.", "r²SCAN+U can choose the wrong magnetic order, or give one to a crystal that really has none."], "caution": "The crystal's structure or ground state is in some doubt; see the notes after the results.", "structure": {"cell": {"a": 6.405, "b": 11.085, "c": 7.161, "beta": 107.14}, "sites": [["Cs", "2a", 0, 0, 0], ["Cs", "4g", 0, 0.3311, 0], ["Sr", "4h", 0, 0.1665, 0.5], ["U", "2d", 0, 0.5, 0.5], ["O", "4i", 0.2691, 0, 0.6748], ["O", "8j", 0.2014, 0.3558, 0.6706]], "relaxed_in": "r²SCAN+U (U = 1 eV on uranium)", "starting_structure": "a calculated one from the Alexandria database"}, "values": {"mean_charges_e": {"Cs": 0.79, "Sr": 1.58, "U": 2.72, "O": -1.38}, "mean_basin_volumes_Å3": {"Cs": 30.9, "Sr": 17.7, "U": 15.9, "O": 16.5}}, "ground_state": {"method": "r²SCAN+U", "program": "our DFT code", "energy_above_hull_meV_per_atom": 0, "magnetic_order": "ferromagnetic", "kind_of_order_is_decided_in_this_method": false}, "notes_on_the_results": {"notes": ["The remaining notes are on the crystal's structure and ground state.", "The magnetic order is undecided, since the lowest states are too close to rank with confidence."]}, "run_times": {"this_property": ["Our DFT code, r²SCAN+U single point with Bader charges (12 atoms, 192 k-points, spin-polarised): 40 s on 16 vCPUs (Intel Xeon)."]}}